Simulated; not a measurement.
{"formula": "K5Pb24", "space_group": "I-43m", "property": "electric field gradients and quadrupole couplings", "method": {"name": "r²SCAN", "program": "dft", "known_error": "In our tests on 74 crystals, 83 quadrupole couplings of various elements lay typically 10% from the measured ones, and within 25% four times in five, though small ones can be far off."}, "notes": ["The gradients are for atoms at rest. Vzz is the tensor's principal value of largest size. A coupling is the size of eQVzz/h, for the isotope's tabulated quadrupole moment Q (Stone, IAEA, INDC(NDS)-0833, 2021). A site's number counts its element's sites in the structure's order.", "Spin–orbit coupling is left out, which can move the gradients at and beside Pb. In our tests it moved some heavy elements' by next to nothing, and Bi's in Bi₂Se₃ by over half.", "We haven't compared a gradient at Pb1 and Pb2 with measurement, so the known error doesn't cover it."], "values": {"sites": {"K1": {"Vzz_1e21_V_per_m2": 0.0}, "K2": {"Vzz_1e21_V_per_m2": 1.04, "asymmetry": 0.0, "Vzz_axis": "along ⟨111⟩ (towards a neighbouring K)", "isotope": "39K", "quadrupole_coupling_size_MHz": 1.52, "highest_NQR_line_MHz": 0.761}, "Pb1": {"Vzz_1e21_V_per_m2": -14.0, "asymmetry": 0.61}, "Pb2": {"Vzz_1e21_V_per_m2": -21.2, "asymmetry": 0.47}}}, "structure": {"cell": {"a": 12.451}, "sites": [["K", "2a", 0, 0, 0], ["K", "8c", 0.1799, 0.1799, 0.1799], ["Pb", "24g", 0.0959, 0.0959, 0.704], ["Pb", "24g", 0.1402, 0.1402, 0.4589]], "relaxed_in": "r²SCAN", "starting_structure": "a calculated one from the Materials Project"}, "ground_state": {"method": "r²SCAN", "program": "dft", "energy_above_hull_meV_per_atom": 0, "magnetic_order": "none"}, "notes_on_the_results": {"notes": ["At Pb1 and Pb2, a coarser mesh of k-points may change the gradient by up to a quarter, or by 0.04 × 10²¹ V/m² where it is small."]}, "run_times": {"this_property": ["r²SCAN single point with electric field gradients (29 atoms, 5×5×5 k-mesh): 25 s on 16 vCPUs (AMD EPYC).", "r²SCAN single point with electric field gradients (29 atoms, 4×4×4 k-mesh): 2.7 min on 4 vCPUs (Intel Xeon).", "Together these used 17 vCPU-minutes."]}}